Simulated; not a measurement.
{"formula": "La2PdPt6B", "space_group": "R-3m", "property": "orbital make-up of the electronic states", "method": {"name": "r²SCAN, with Löwdin's projections of the states", "program": "our DFT code", "known_error": "In our tests on 61 crystals, our DFT code and VASP agreed within 0.05 eV on a centre and 1 point on a share nine times in ten, but another choice of orbitals often changes a share by 10 to 60% of itself, and typically moves a centre by 0.1 eV, or by 0.3 for an early metal's d and 0.7 for a metal's p."}, "notes": ["Our DFT code projects the states on free atoms' orbitals, made orthogonal by Löwdin's method, and our own script averages over energy, so counts and shares are approximate.", "A shell's centre is the mean energy of the middle 80% of its filled states, over all its element's atoms, and its marks are the means around their 10% and 90% points. Its count includes its share of the bonds, so a formally empty shell has one too.", "Energies are from the Fermi level, and states are counted down to −12 eV, or −17 for La 5d and B 2p. A shell may have gaps between its marks, so its centre is a mean and needn't be a level. Weight in a distant band can pull a mark far out, and the centre too.", "Densities of states are of both spins, and are converged to about 5%, except beside narrow peaks and in dips. Those at the Fermi level are averaged over about 0.1 eV, so beside a steep edge they take in its tail.", "The rest of the states lies in shells that aren't named, such as most elements' outer s, or in no orbital, as between the atoms. Most metals' empty p shells aren't projected on, so their neighbours' counts and shares take in part of that weight.", "The d shell of La is wide enough to take in part of the neighbours' states, so its weight in the filled states and at the Fermi level can be too high.", "The f shell of La is empty in the free atom, so its count is mixed in from other states, and its weight in the filled states and at the Fermi level depends much on the projection.", "These states are calculated without spin–orbit coupling, which would split Pt 5d."], "structure": {"cell": {"a": 5.61, "c": 20.664}, "sites": [["La", "6c", 0, 0, 0.2876], ["Pd", "3a", 0, 0, 0], ["Pt", "18h", 0.1613, 0.8387, 0.1055], ["B", "3b", 0, 0, 0.5]], "relaxed_in": "r²SCAN", "starting_structure": "a calculated one from the Alexandria database"}, "values": {"filled_shells": {"La 5d": {"electrons_per_atom": 2.0, "centre_eV": -3.07, "lower_mark_eV": -5.2, "upper_mark_eV": -0.8}, "La 4f": {"electrons_per_atom": 0.2, "centre_eV": -2.4, "lower_mark_eV": -4.4, "upper_mark_eV": -0.7}, "Pd 4d": {"electrons_per_atom": 9.2, "centre_eV": -2.86, "lower_mark_eV": -4.7, "upper_mark_eV": -1.1}, "Pt 5d": {"electrons_per_atom": 8.9, "centre_eV": -3.2, "lower_mark_eV": -5.5, "upper_mark_eV": -1.3}, "B 2p": {"electrons_per_atom": 2.6, "centre_eV": -5.29, "lower_mark_eV": -7.3, "upper_mark_eV": -0.8}}, "states_at_the_fermi_level_per_eV_per_atom": 0.7, "mean_states_per_eV_per_atom_in_ranges_from_the_fermi_level": {"−1.5 to 0 eV": 0.71, "−0.3 to 0 eV": 0.67, "0 to 0.3 eV": 0.46, "0 to 1.5 eV": 0.31}, "shares_at_the_fermi_level_percent": {"Pt 5d": 50, "Pd 4d": 14, "La 5d": 11, "B 2p": 7, "La 4f": 1, "the rest": 16}, "states_at_the_fermi_level_per_eV_per_atom_of_its_element": {"La 5d": 0.37, "La 4f": 0.049, "Pd 4d": 1.0, "Pt 5d": 0.58, "B 2p": 0.49}}, "ground_state": {"method": "r²SCAN", "program": "our DFT code", "energy_above_hull_meV_per_atom": 71, "magnetic_order": "none"}, "notes_on_the_results": {"notes": ["Within 1.5 eV of the Fermi level the density of states, per eV and atom and averaged over about 0.1 eV, is highest (1.78) at the lower end of that range. Within 1.5 eV of the Fermi level it is lowest (0.19) at +0.95 eV."]}, "run_times": {"this_property": ["Our DFT code, r²SCAN single point with density of states (10 atoms, 8×8×8 k-mesh, 14×14×14 k-mesh for the density of states): 57 s on 16 vCPUs (Intel Xeon)."]}}